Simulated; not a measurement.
{"title": "On bare anatase TiO₂(101), one Ti atom takes 2 hfac", "sort": "removal by an acid", "process": "A model of a step in thermal atomic layer etching. Materials and reagents are varied systematically, so this pair needn't be a known or workable etch.", "surface": "bare anatase TiO₂(101). The reacting atom is one of the top Ti atoms, chosen for its low coordination. It starts with 5 O as neighbours.", "notation": "Each energy is that of its equation's right side less the left, so it's negative where energy is released. What isn't in square brackets is a gas. hfac is hexafluoroacetylacetonate.", "series": [{"series": "On oxides, a metal atom takes 2 hfac", "what_changes": "the surface", "here": "bare anatase TiO₂(101)"}, {"series": "On bare anatase TiO₂(101), one Ti atom takes 2 of an anionic ligand", "what_changes": "the ligand", "here": "hfac"}, {"series": "On bare anatase TiO₂(101), one Ti atom takes one hfac after another", "what_changes": "their number", "here": 2}], "method": {"slab": "The slab was cut from the bulk crystal, with 4 corrugated layers, of which the lowest is held. Its back is bare and relaxed. For this record DFT relaxed all but the 48 held atoms of the slab's 192 (Ti₆₄O₁₂₈), in a periodic cell of 12.73 by 12.73 Å at 107° (1.55 nm²) that is 32.5 Å high.", "dft": "Plane-wave PAW DFT in our DFT code, with a cutoff of 570 eV (around which the plane waves fade out), the Γ point alone, Gaussian smearing of 0.02 eV and a dipole correction. Each gas is one molecule in a box, at the same cutoff. Structures were converged on r²SCAN+rVV10's own forces, to 0.03 eV/Å unless a doubt says otherwise, by our optimiser, in which a learned potential only chooses the next point. Each energy is then a single point with a search for lower electronic states, magnetic ones included. The values in HSE06-D3(BJ), rev-vdW-DF2, RPBE and ωB97M-V are such single points on r²SCAN+rVV10's structures, and not those methods' own minima or saddles. RPBE has no dispersion term, so can put a state that dispersion binds, as it does a large adsorbed molecule, far too high.", "search": "Each changed surface was searched with the potential PET-MAD-S 1.6, learned from r²SCAN without spin, with D3(BJ) added, in 432 to 480 relaxations from random starts, short hot dynamics, ligands placed anew, hops of anions and hops of protons. Only forms in which every ligand is whole and bonded to the reacting atom, and no other metal atom has moved by over 1.6 Å, were counted. Those counts include a deeper search, from new starts and with more moves of anions, for the surface with 1 hfac on its Ti atom and 1 H on its O atoms and the surface with 2 hfac on its Ti atom and 2 H on its O atoms. For the surface with 2 hfac on its Ti atom and 2 H on its O atoms, DFT also relaxed a form that was found from another start. More starts were then made from these states' forms and their relatives' (with other ligands, or more or fewer, on this slab or a like one), and most were first relaxed and ranked with a second learned potential. Such a start led DFT to the given form of [the surface with 2 hfac on its Ti atom and 2 H on its O atoms]. This record's counts and times leave out that ranking, and the starts that weren't kept. Molecules' shapes and spins were searched with the learned potential OrbMol-v2. DFT relaxed the lowest one or few of each, and its own lowest is given. A lower form may exist."}, "known_errors": ["This sort missed our check against whether acetylacetone etches oxide powders continuously, a little or not at all, which tests only an order. Over 9 cases, the energy of an atom's whole removal from one flat face in r²SCAN+rVV10 put 7 of 20 like pairs (35%) in the measured order, where the mark was 75% and chance gives 50%. So these energies alone don't tell which oxides an acid etches. No other acid was tested. Split afterwards, 4 of 6 pairs of one valence were right, but only 3 of the other 14. The likely reason is that these energies lack the entropy of the gas that is used up, and so favour a metal that takes more ligands.", "A search with twice the effort and another seed led DFT to a form of one of the changed surfaces over 0.1 eV lower in 11 of 46 repeated cases (by up to 1.33 eV). Those repeats were made without any deeper search. On halides, slabs with 1.5 to 2.1 times the atoms changed 12 cases' energies by 0.076 eV on average (2.1% of their mean size), and by at most 0.22. VASP, on the same structures and where it found the same total moments, changed 26 cases' energies by 0.035 eV on average (1.3% of their mean size), and by at most 0.18. A finer k-mesh changed 24 cases' energies by 0.007 eV on average (0.2% of their mean size), and by at most 0.08.", "With two or more ligands on the atom, one search alone can miss a far lower form. ", "Molecules and crystals passed our check of the changes between like cases, against measured or tabulated enthalpies, which include the vibrations that these energies lack. r²SCAN+rVV10's mean errors, with their shares of the enthalpies' mean size, were 0.17 eV (5%) for 19 sublimations of halides, 0.10 eV (9%) for 13 gaseous dimers and adducts, 0.31 eV (33%) for 9 gas reactions that each exchange two to four F for Cl (half of it from InF₃ alone) and 0.33 eV (35%) for 4 reactions that form gaseous acetylacetonates. In the first two groups its values mostly lie above the enthalpies. On r²SCAN+rVV10's structures the four shares were 4, 8, 50 and 52% in HSE06-D3(BJ); 11, 10, 39 and 46% in rev-vdW-DF2; 43, 42, 41 and 53% in RPBE; 4, 5, 35 and 24% in ωB97M-V.", "Energies are electronic ones, extrapolated to no smearing, with no zero-point, thermal or entropy terms and no spin–orbit coupling. They hold for this slab and coverage, and the slab's size wasn't varied for this case.", "These are differences between minima. No barrier was calculated, nor any decomposition of the ligands, and each gas is the one written molecule, though some would condense or form larger ones."], "values": [{"quantity": "energy to take up the last ligand from its acid", "definition": "[the surface with 1 hfac on its Ti atom and 1 H on its O atoms] + Hhfac → [the surface with 2 hfac on its Ti atom and 2 H on its O atoms]", "eV": {"r²SCAN+rVV10": -1.25, "HSE06-D3(BJ)": -1.04, "rev-vdW-DF2": -0.86, "ωB97M-V": -1.3}}], "notes": ["In the search for the surface with 2 hfac on its Ti atom and 2 H on its O atoms, the learned potential met a form 0.51 eV below the given one, in which a ligand was no longer bonded to the reacting atom, and which DFT didn't calculate. That form was passed over, so the state may be metastable.", "With 2 hfac, 1 of the surface's own O has changed site. That state's energy includes this, on which the methods can differ much."], "states": {"about": "All of these are r²SCAN+rVV10's, unless a key names another method. An atom's number is its place in the cell, and a bonded neighbour is any atom within about 1.3 times the sum of the covalent radii. A slab's gap and edges are those of the whole thin slab at its k-points, surface states and underside included, so they aren't the material's own. The dipole is the whole cell's, and is positive where its positive end is on top. Numbers differ from state to state. Positions are those of the reacting atom, its ligands and their bonded neighbours, or of the atoms around a vacancy, with the vacuum along +z.", "each": [{"state": "the starting surface", "formula": "Ti₆₄O₁₂₈", "bonded_neighbours_Å": {"Ti181": "O149 1.77, O189 1.82, O173 1.97, O175 1.97, O164 2.03"}, "bonds_that_tie_it_to_the_surface_Å": {"Ti181": [1.77, 1.82, 1.97, 1.97, 2.03]}, "bader_charges_e": {"Ti181": 2.29}, "gap_eV": {"r²SCAN+rVV10": 2.84, "HSE06-D3(BJ)": 3.98}, "band_edges_from_the_vacuum_eV": {"r²SCAN+rVV10": {"highest_filled": -7.83, "lowest_empty": -4.99}, "HSE06-D3(BJ)": {"highest_filled": -8.55, "lowest_empty": -4.58}}, "dipole_e_Å": 0.01, "positions_Å": "O149 4.03 8.75 16.42; O164 6.37 7.03 17.39; O173 4.08 6.37 18.14; O175 6.32 9.41 18.14; Ti181 4.79 8.19 17.92; O189 3.51 9.14 18.80"}, {"state": "the surface with 1 hfac on its Ti atom and 1 H on its O atoms", "formula": "Ti₆₄C₅H₂O₁₃₀F₆", "other_starts_relaxed_by_dft_lie_higher_by_eV": [0.01, 0.04, 0.32], "bonded_neighbours_Å": {"Ti181": "O149 1.88, O164 1.91, O175 1.91, O173 1.99, O189 2.00, O205 2.03", "H207": "O189 0.96"}, "bonds_that_tie_it_to_the_surface_Å": {"Ti181": [1.88, 1.91, 1.91, 1.99, 2.0]}, "ligands'_bonds_to_metal_atoms_Å": ["hfac: O193–Ti183 2.05, O205–Ti181 2.03"], "rise_from_its_starting_place_Å": 0.11, "bader_charges_e": {"Ti181": 2.39, "O193": -1.23, "O205": -1.24, "sum over the ligands": -0.72}, "gap_eV": {"r²SCAN+rVV10": 2.28, "HSE06-D3(BJ)": 3.14}, "dipole_e_Å": 0.06}, {"state": "the surface with 2 hfac on its Ti atom and 2 H on its O atoms", "formula": "Ti₆₄C₁₀H₄O₁₃₂F₁₂", "other_starts_relaxed_by_dft_lie_higher_by_eV": [0.3, 0.81, 0.99, 1.1, 1.21, 1.21, 1.28], "bonded_neighbours_Å": {"Ti181": "O164 1.85, O149 1.88, O175 1.90, O173 1.98, O207 2.05, O221 2.22", "H193": "O189 0.97", "H194": "O189 0.97"}, "bonds_that_tie_it_to_the_surface_Å": {"Ti181": [1.85, 1.88, 1.9, 1.98]}, "ligands'_bonds_to_metal_atoms_Å": ["hfac: O195–Ti183 2.04, O207–Ti181 2.05", "hfac: O209–Ti184 2.14, O221–Ti157 2.17, O221–Ti181 2.22"], "rise_from_its_starting_place_Å": 0.16, "bader_charges_e": {"Ti181": 2.36, "O195": -1.23, "O207": -1.24, "O209": -1.21, "O221": -1.28, "sum over the ligands": -1.49}, "gap_eV": {"r²SCAN+rVV10": 2.44, "HSE06-D3(BJ)": 3.31}, "band_edges_from_the_vacuum_eV": {"r²SCAN+rVV10": {"highest_filled": -7.25, "lowest_empty": -4.81}, "HSE06-D3(BJ)": {"highest_filled": -7.72, "lowest_empty": -4.41}}, "dipole_e_Å": 0.15, "positions_Å": "O149 3.86 8.80 16.65; Ti157 2.40 9.96 17.23; O164 6.25 7.11 17.36; O173 4.01 6.39 18.14; O175 6.20 9.52 17.82; Ti181 4.90 8.16 18.08; Ti183 6.95 11.31 18.09; Ti184 1.73 12.82 18.06; O189 3.32 4.38 19.99; H193 4.04 4.91 20.35; H194 3.69 3.49 19.88; O195 7.41 10.59 19.94; C196 7.78 10.01 20.97; C197 8.90 10.70 21.78; F198 8.49 10.94 23.04; F199 9.99 9.92 21.85; F200 9.25 11.86 21.23; C201 7.32 8.80 21.51; C202 6.32 7.97 21.02; C203 5.99 6.76 21.93; F204 5.00 7.09 22.77; F205 5.58 5.71 21.20; F206 7.03 6.35 22.66; O207 5.58 8.07 20.01; H208 7.80 8.48 22.42; O209 2.72 12.44 19.92; C210 3.40 11.90 20.78; C211 4.26 12.81 21.68; F212 3.63 12.99 22.86; F213 4.44 14.01 21.12; F214 5.45 12.26 21.92; C215 3.33 10.52 21.16; C216 3.09 9.44 20.37; C217 2.45 8.23 21.06; F218 1.15 8.22 20.68; F219 2.47 8.32 22.40; F220 3.00 7.07 20.72; O221 3.29 9.30 19.09; H222 3.37 10.35 22.23"}, {"state": "Hhfac", "formula": "C₅H₂O₂F₆", "bonded_neighbours_Å": {"H1": "O14 1.01"}, "bader_charges_e": {"H1": 0.65, "O14": -1.16}}]}, "run_times": ["r²SCAN+rVV10 relaxation in our DFT code, with the learned potential PET-MAD choosing the steps, 14 runs (192 to 222 atoms): 121 to 542 s each on 16 vCPUs (AMD EPYC, AMD EPYC 9755, Intel Xeon, Intel Xeon 6975P-C).", "r²SCAN+rVV10 single point in our DFT code, with a search for lower electronic states, 14 runs (192 to 222 atoms): 240 to 1,480 s each on 16 vCPUs (AMD EPYC, AMD EPYC 9755, Intel Xeon).", "search for low forms with the learned potential PET-MAD and D3(BJ), 6 runs (195 to 222 atoms): 3,748 to 9,203 s each on 16 vCPUs (AMD EPYC, Intel Xeon).", "search for low forms with the learned potential PET-MAD and D3(BJ) (192 atoms): 4,160 s on 32 vCPUs (AMD EPYC).", "rev-vdW-DF2 single point in our DFT code, with a search for lower electronic states, 3 runs (192 to 222 atoms): 201 to 275 s each on 16 vCPUs (AMD EPYC, AMD EPYC 9755).", "RPBE single point in our DFT code, with a search for lower electronic states, 3 runs (192 to 222 atoms): 111 to 244 s each on 16 vCPUs (AMD EPYC 9755, Intel Xeon).", "HSE06-D3(BJ) single point in our DFT code, with a search for lower electronic states, 2 runs (192 to 207 atoms): 30 to 35 s each on one H200.", "ωB97M-V single point in our DFT code, with a search for lower electronic states, 2 runs (192 to 207 atoms): 55 to 72 s each on one H200.", "HSE06-D3(BJ) single point in our DFT code, with a search for lower electronic states (222 atoms): 33 s on one H100.", "ωB97M-V single point in our DFT code, with a search for lower electronic states (222 atoms): 87 s on one H100.", "search for a molecule's low forms with the learned potential OrbMol-v2 (15 atoms): 82 s on 8 vCPUs (AMD EPYC).", "r²SCAN+rVV10 relaxation of a molecule in our DFT code, with the learned potential OrbMol-v2 choosing the steps (15 atoms): 27 s on 16 vCPUs (AMD EPYC).", "r²SCAN+rVV10 single point of a molecule in our DFT code, with a search for lower electronic states (15 atoms): 29 s on 16 vCPUs (AMD EPYC).", "rev-vdW-DF2 single point of a molecule in our DFT code, with a search for lower electronic states (15 atoms): 20 s on 16 vCPUs (AMD EPYC).", "RPBE single point of a molecule in our DFT code, with a search for lower electronic states (15 atoms): 13 s on 16 vCPUs (AMD EPYC).", "HSE06-D3(BJ) single point of a molecule in our DFT code, with a search for lower electronic states (15 atoms): 19 s on one H200.", "ωB97M-V single point of a molecule in our DFT code, with a search for lower electronic states (15 atoms): 22 s on one H200."]}